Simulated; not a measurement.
{"formula": "CuNbO3", "space_group": "R-3", "property": "band gap", "method": {"name": "HSE06, without phonons or spin–orbit coupling, but for the values that name the coupling", "program": "dft", "known_error": "In our tests on 25 oxides of early transition metals to which it gave 2 to 4 eV, HSE06 missed the measured gap, mostly an edge of absorption, by 0.4 eV on average, and was usually too wide."}, "notes": ["HSE06's band edges were sought on its k-mesh, at points where the ground state's bands lie at or near their edges, and where its own levels pointed to a narrower gap. So a place that symmetry doesn't fix is usually taken from those bands, and is only rough.", "Coordinates of k are in the reciprocal axes of the conventional cell.", "The remaining notes are on the crystal's structure and ground state.", "r²SCAN binds monovalent Cu in oxides too weakly against divalent Cu and the metal, by about 0.1 eV for each Cu atom in our test against measurement. So it makes Cu₂O unstable against CuO and Cu, though the real one is stable."], "caution": "The crystal's structure or ground state is in some doubt; see the notes after the results.", "structure": {"cell": {"a": 5.259, "c": 14.244}, "sites": [["Cu", "6c", 0, 0, 0.128], ["Nb", "6c", 0, 0, 0.3523], ["O", "18f", 0.0138, 0.3719, 0.923]], "relaxed_in": "r²SCAN", "starting_structure": "a calculated one from the Open Quantum Materials Database"}, "values": {"band_gap_eV": 2.41, "gap_type": "direct", "valence_top_at": "near k = (0.06, 0.43, 0.46)", "conduction_bottom_at": "near k = (0.06, 0.43, 0.46)", "least_direct_gap_eV": 2.41, "band_gap_with_spin_orbit_eV": 2.39}, "measured": ["Measured on NbCuO3 (C2/m): band gap 2.0 eV.", "Measured on CuNbO3 (C2/m): band gap 1.89 eV (powder, diffuse reflectance).", "Measured on CuNbO3 (monoclinic, C2/m): band gap 2.0 eV.", "Measured on CuNbO3 (C2/m): smallest direct gap 2.09 eV (powder, diffuse reflectance)."], "ground_state": {"method": "r²SCAN", "program": "dft", "energy_above_hull_meV_per_atom": 106, "band_gap_eV": 1.31, "magnetic_order": "none"}, "notes_on_the_results": {"notes": ["The gap with spin–orbit coupling is HSE06's, less the 0.02 eV that the coupling takes from the gap in r²SCAN on this structure.", "The remaining notes are on the crystal's structure and ground state.", "Another structure of this formula, a measured one (COD 1530352) in space group C2/m, lies 74 meV per atom below the crystal."]}, "run_times": {"this_property": ["HSE06 single point with band energies (10 atoms, 5×5×5 k-mesh, bands at 9 k-points): 20 s on 16 vCPUs (AMD EPYC).", "r²SCAN+SOC single point with band energies (10 atoms, 98 k-points, with a search for the band edges over many further k-points): 8 s on 16 vCPUs (AMD EPYC).", "Together these used 7.5 vCPU-minutes.", "Of these, the runs added for a study of the band edges with spin–orbit coupling (methods run: r²SCAN+SOC) used 2.1 vCPU-minutes.", "A calculation may also rest on runs that weren't added for it."]}}